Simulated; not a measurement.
{"formula": "SrAu2InGa", "space_group": "I-4m2", "property": "plasma frequency and Fermi velocity", "method": {"name": "r²SCAN", "program": "The DFT code and BoltzTraP2 26.3.1", "known_error": "In our tests on 28 metals, its plasma frequencies missed the measured ones by 13% in the median and were mostly too high, most of all in the magnets Fe and FeSn, at 1.7 and 2.6 times the measured."}, "notes": ["BoltzTraP2 interpolated the bands from 161 irreducible k-points. The sums over the Fermi surface are at 300 K, without spin–orbit coupling. The plasma frequency is Drude's, unscreened. All electrons are taken to have one mean free path λ, which isn't calculated. Correlations that make electrons heavier are left out."], "values": {"plasma_frequency_eV": 5.8, "rms_fermi_velocity_1e5_m_per_s": 7.84, "resistivity_times_mean_free_path_1e-16_ohm_m2": 12.2, "lowest_plasma_frequency_eV": 4.8, "highest_plasma_frequency_eV": 6.23, "resistivity_times_mean_free_path_along_best_axis_1e-16_ohm_m2": 10.6, "resistivity_times_mean_free_path_along_worst_axis_1e-16_ohm_m2": 18.0}, "structure": {"cell": {"a": 4.427, "c": 11.899}, "sites": [["Sr", "2a", 0, 0, 0], ["Au", "4e", 0, 0, 0.3839], ["In", "2c", 0, 0.5, 0.25], ["Ga", "2d", 0, 0.5, 0.75]], "relaxed_in": "r²SCAN", "starting_structure": "a calculated one from the Alexandria database"}, "ground_state": {"method": "r²SCAN", "program": "dft", "energy_above_hull_meV_per_atom": 46, "magnetic_order": "none"}, "notes_on_the_results": {"notes": ["The plasma frequency is 6.23 eV in the ab plane and 4.80 along c, with a root mean square of 5.80. On their own k-mesh, these sums have 0.49 states per eV and atom at the Fermi level.", "The resistivity times λ is 10.6 × 10⁻¹⁶ Ω m² in the ab plane and 18.0 along c, with a harmonic mean of 12.2."]}, "run_times": {"this_property": ["r²SCAN single point with band energies, 3 runs (5 atoms, 400 k-points): from 11 s (bands at 87 k-points) to 23 s (bands at 320 k-points) on 4 vCPUs (AMD EPYC), summing to 49 s.", "BoltzTraP2, band interpolation and Boltzmann transport, 2 runs (5 atoms, 5 bands): 10 s (161 irreducible k-points) and 12 s (87 irreducible k-points) on 4 vCPUs (AMD EPYC).", "Together these used 4.7 vCPU-minutes."]}}